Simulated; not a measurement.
{"title": "Ga(CH₃)₃(g) → Ga(CH₃)₂* + CH₃*, at two bonded surface atoms (bare Ga and bare N) on GaN(10-10), with one Al atom in the nearest like top site that isn't bonded to the site", "sort": "dissociative adsorption", "process": "epitaxy on GaN from the vapour, or its doping, pretreatment or contamination", "equation": "Ga(CH₃)₃(g) → Ga(CH₃)₂* + CH₃*", "surface": "GaN(10-10), with one Al atom in the nearest like top site that isn't bonded to the site: the unreconstructed m-plane. It is clean. The site is two bonded surface atoms (Ga and N), which are bare. In the equation, * marks a group on the surface.", "molecules": ["trimethylgallium"], "series": [{"series": "dissociative adsorption, as a guest atom changes (reaction: Ga(CH₃)₃(g) → Ga(CH₃)₂* + CH₃*; crystal: GaN; face: (10-10); cover of the other sites: none; at two bonded surface atoms (bare Ga and bare N))", "what_changes": "a guest atom", "here": "with one Al atom in the nearest like top site that isn't bonded to the site"}, {"series": "dissociative adsorption, as the reaction changes (crystal: GaN; face: (10-10); cover of the other sites: none; a guest atom: with one Al atom in the nearest like top site that isn't bonded to the site; at two bonded surface atoms (bare Ga and bare N))", "what_changes": "the reaction", "here": "Ga(CH₃)₃(g) → Ga(CH₃)₂* + CH₃*"}], "method": {"slab": "The slab has 6 atomic layers, and was built at the bulk's r²SCAN+rVV10 lattice constants. Its lowest two layers are held, as is the underside's ending of H. The top's reconstruction and cover were chosen, and weren't tested against others. For this record DFT relaxed all but the 48 held atoms of the slab's 112 (AlGa₄₇N₄₈H₁₆), in a periodic cell of 12.71 by 10.35 Å at 90° (1.32 nm²) that is 25 Å high.", "dft": "Plane-wave PAW DFT in our DFT code, with a cutoff of 510 eV (around which the plane waves fade out), a 2×2 mesh of k-points shifted from Γ by 0.5 and 0.5 of a step, Gaussian smearing of 0.02 eV and a dipole correction. Each gas is one molecule in a box, at the same cutoff. Structures were converged on r²SCAN+rVV10's own forces, to 0.03 eV/Å unless a doubt says otherwise, by our optimiser, in which a learned potential only chooses the next point. Each energy is then a single point with a search for lower electronic states, magnetic ones included. The values in HSE06-D3(BJ), rev-vdW-DF2, RPBE and ωB97M-V are such single points on r²SCAN+rVV10's structures, and not those methods' own minima or saddles. RPBE has no dispersion term, so can put a state that dispersion binds, as it does a large adsorbed molecule, far too high.", "search": "Paths were searched with the potential PET-MAD (PET-MAD-S 1.6, learned from r²SCAN without spin), with D3(BJ) added. From 2 choices of reacting atoms it relaxed 121 poses with the bonds half made, tried to climb from 18 of them to saddles, and drove the bonds from 10 other starts, and found 9 paths, repeats included. The choices were of these sorts: Ga(CH₃)₂ goes to the Ga atom and CH₃ to the N atom; Ga(CH₃)₂ goes to the N atom and CH₃ to the Ga atom. One of the lowest paths was then tried in DFT. A lower path, or another reaction altogether, may exist. Any barrier between the gas and the path's start wasn't searched for in DFT.", "zero_point_terms": "They are harmonic, from the vibrations of 19 atoms at and around the reacting bonds, with all the others held. Each is for r²SCAN+rVV10's own states, and needn't suit a method whose value is between others."}, "known_errors": ["This sort of step missed our check against measurements. Against 3 measured activation energies of hydrides' and HCl's sticking on Si(001) and Ge(001), with zero-point terms added and the lowest of our mechanisms for each, r²SCAN+rVV10 was off by 0.33 eV on average (98% of their mean size), and too low in each. On the same structures the error was 0.26 eV (77%) in HSE06-D3(BJ), 0.21 eV (62%) in rev-vdW-DF2, 0.19 eV (57%) in RPBE. An apparent activation energy of sticking is only a rough measure of the saddle's energy from the gas.", "In 94 random steps of this kind, a second search with two to four times the tries found a path more than 0.1 eV lower, or one with no barrier, in 6, where barriers averaged 1.0 eV. Six slower ones hadn't ended, and neither search can find a mechanism that wasn't among its routes.", "On our structures, mostly of non-metals, VASP's single points repeated 133 of r²SCAN+rVV10's barriers to 0.008 eV on average (1% of their mean size), and 159 reaction energies to 0.012 eV (1%). A finer k-mesh moved such values by under 0.01 eV on average (under 1%), and by 0.17 eV at most.", "Energies are electronic ones, extrapolated to no smearing, with no zero-point, thermal or entropy terms and no spin–orbit coupling. They hold for this slab and coverage, and the slab's size wasn't varied for this case."], "reacting_bonds": {"site_and_mechanism": "Ga(CH₃)₂ goes to the N atom and CH₃ to the Ga atom", "bonds_to_form": ["Ga113–N6", "C114–Ga2"], "bonds_to_break": ["Ga113–C114"]}, "outcome": "No barrier was found along this path. DFT followed it downhill to the reacted state. It starts 0.46 eV below the reactants apart, with the gas's nearest atom 3.2 Å from one of the surface's. The gas can also stay whole, as the adsorbed complex, and the barrier from that is unknown.", "values": [{"quantity": "barrier from the path's start to its end", "definition": "No saddle was found, in r²SCAN+rVV10. The other methods didn't test that.", "eV": {"r²SCAN+rVV10": 0.0}}, {"quantity": "adsorption energy", "definition": "The energy of the adsorbed complex less that of the reactants apart. It's negative where the gas binds, before it reacts. Only places near the reacting sites were searched.", "eV": {"r²SCAN+rVV10": -1.68, "HSE06-D3(BJ)": -1.8, "rev-vdW-DF2": -1.37, "RPBE": -0.17, "ωB97M-V": -1.76}, "agreement": "The slab's 4 methods with dispersion agree on the sign, and span 0.43 eV, or 26% of r²SCAN+rVV10's value. RPBE, without dispersion, has the same sign as r²SCAN+rVV10.", "zero_point_term_to_add_eV": {"r²SCAN+rVV10": 0.04}}, {"quantity": "reaction energy", "definition": "The energy of the path's end less that of the reactants apart. It's negative where the step releases energy. The product is the minimum in which this path ends, and may not be the lowest.", "eV": {"r²SCAN+rVV10": -2.57, "HSE06-D3(BJ)": -2.71, "rev-vdW-DF2": -2.29, "RPBE": -1.2, "ωB97M-V": -2.65}, "agreement": "The slab's 4 methods with dispersion agree on the sign, and span 0.42 eV, or 16% of r²SCAN+rVV10's value. RPBE, without dispersion, has the same sign as r²SCAN+rVV10.", "zero_point_term_to_add_eV": {"r²SCAN+rVV10": 0.07}}], "states": {"about": "All of these are r²SCAN+rVV10's, unless a key names another method. An atom's number is its place in the cell, and a bonded neighbour is any atom within about 1.3 times the sum of the covalent radii, which at a saddle can be a mere contact. Energies count from the surface before the step, with any arriving gas far away. A slab's gap and edges are those of the whole thin slab at its k-points, surface states and underside included, so they aren't the material's own. Those points omit Γ, so they can overstate even the slab's gap, and serve only to compare states. Where a molecule has no bound empty level, its LUMO is a state of its box. The dipole is the whole cell's, and is positive where its positive end is on top.", "in_order": [{"state": "the surface before the step", "is": "a minimum", "bonded_neighbours_Å": {"Ga2": "N6 1.81, N23 1.90, N22 1.90", "N6": "Ga2 1.81, Ga27 1.88, Ga26 1.89"}, "bader_charges_e": {"Ga2": 1.55, "N6": -1.59}, "gap_eV": {"r²SCAN+rVV10": 2.67, "HSE06-D3(BJ)": 3.49}, "band_edges_from_the_vacuum_eV": {"r²SCAN+rVV10": {"highest_filled": -5.88, "lowest_empty": -3.21}, "HSE06-D3(BJ)": {"highest_filled": -6.28, "lowest_empty": -2.8}}, "dipole_e_Å": 0.17}, {"state": "the arriving gas", "is": "a molecule of GaC₃H₉", "lengths_Å": {"Ga113–C114": 1.96}, "bonded_neighbours_Å": {"Ga113": "C118 1.96, C114 1.96, C122 1.96", "C114": "H116 1.09, H117 1.09, H115 1.09, Ga113 1.96"}, "bader_charges_e": {"Ga113": 1.31, "C114": -0.41}, "homo_lumo_gap_eV": {"r²SCAN+rVV10": 5.45, "HSE06-D3(BJ)": 6.18}}, {"state": "the adsorbed complex", "is": "a minimum off the path, the lowest that was found with the gas whole, which may lie at another site", "energy_eV": -1.68, "lengths_Å": {"Ga113–C114": 1.99, "Ga113–N6": 2.09, "Ga113–Ga26": 3.24}, "bonded_neighbours_Å": {"N6": "Ga2 1.86, Ga27 1.93, Ga26 1.93, Ga113 2.09", "Ga26": "N5 1.87, N6 1.93, N30 1.94, N38 1.99", "Ga113": "C114 1.99, C122 2.02, C118 2.03, N6 2.09", "C114": "H115 1.09, H117 1.10, H116 1.10, Ga113 1.99"}, "bader_charges_e": {"N6": -1.63, "Ga26": 1.69, "Ga113": 1.38, "C114": -0.39, "sum over the atoms from the gas": -0.1}, "gap_eV": {"r²SCAN+rVV10": 2.68, "HSE06-D3(BJ)": 3.51}, "dipole_e_Å": 0.07}, {"state": "the path's start", "is": "no minimum, but the point from which DFT's free relaxation began, as the potential's search placed it", "energy_eV": -0.46, "lengths_Å": {"Ga113–N6": 3.64, "C114–Ga2": 3.59, "Ga113–C114": 1.97}}, {"state": "the path's end", "is": "a minimum", "energy_eV": -2.57, "lengths_Å": {"Ga113–N6": 1.91, "C114–Ga2": 1.97, "Ga113–C114": 3.21}, "bonded_neighbours_Å": {"Ga2": "C114 1.97, N23 1.98, N22 1.98, N6 1.99", "N6": "Ga113 1.91, Ga27 1.93, Ga26 1.93, Ga2 1.99", "Ga113": "N6 1.91, C122 1.95, C118 1.97", "C114": "H117 1.09, H115 1.09, H116 1.10, Ga2 1.97"}, "bader_charges_e": {"Ga2": 1.57, "N6": -1.67, "Ga113": 1.38, "C114": -0.43, "sum over the atoms from the gas": 0.13}, "gap_eV": {"r²SCAN+rVV10": 2.69, "HSE06-D3(BJ)": 3.51}, "dipole_e_Å": 0.38}]}, "structures": {"about": "Positions in Å of the reacting groups and the atoms that hold them, with the vacuum along +z. The slab is periodic in its plane, so two bonded atoms may be printed a cell apart. The minima and saddles are r²SCAN+rVV10's.", "the path's start": "Ga2 4.75 2.71 13.67; N6 4.76 4.51 13.94; N22 3.15 1.91 13.02; N23 6.34 1.90 13.01; Ga26 3.17 5.11 13.11; Ga27 6.35 5.12 13.11; Ga113 4.73 3.81 17.51; C114 4.14 1.97 17.13; H115 3.92 1.54 18.12; H116 3.21 1.89 16.56; H117 4.89 1.32 16.68; C118 3.37 5.16 17.94; H119 3.10 5.04 18.99; H120 3.75 6.18 17.82; H121 2.46 5.04 17.35; C122 6.62 4.11 17.91; H123 7.19 4.30 17.00; H124 6.77 4.97 18.58; H125 7.05 3.23 18.39", "the path's end": "Ga2 4.75 2.55 14.04; N6 4.76 4.54 13.94; N22 3.17 1.94 13.00; N23 6.32 1.93 13.01; Ga26 3.15 5.11 13.03; Ga27 6.37 5.11 13.03; Ga113 4.79 5.19 15.74; C114 4.63 1.99 15.93; H115 5.60 2.02 16.42; H116 3.95 2.62 16.51; H117 4.26 0.96 15.97; C118 3.29 6.34 16.28; H119 3.13 6.25 17.36; H120 3.49 7.40 16.09; H121 2.38 6.03 15.76; C122 6.32 4.89 16.90; H123 7.15 4.42 16.37; H124 6.66 5.84 17.31; H125 6.02 4.26 17.75"}, "run_times": ["relaxations with the learned potential PET-MAD and D3(BJ) (112 atoms): 39 s on 8 vCPUs (AMD EPYC).", "search for the step's paths with the learned potential PET-MAD and D3(BJ) (125 atoms): 4,463 s on 16 vCPUs (AMD EPYC).", "r²SCAN+rVV10 relaxation in our DFT code, with the learned potential PET-MAD choosing the steps, 3 runs (112 to 125 atoms): 74 to 136 s each on 16 vCPUs (AMD EPYC, Intel Xeon).", "r²SCAN+rVV10 single point in our DFT code, with a search for lower electronic states, 5 runs (112 to 125 atoms): 110 to 321 s each on 16 vCPUs (AMD EPYC, Intel Xeon).", "r²SCAN+rVV10 relaxation of a molecule in our DFT code, with the learned potential PET-MAD choosing the steps (13 atoms): 19 s on 8 vCPUs (AMD EPYC).", "r²SCAN+rVV10 single point of a molecule in our DFT code, with a search for lower electronic states (13 atoms): 30 s on 8 vCPUs (AMD EPYC).", "r²SCAN+rVV10 search for saddles and their ends in our DFT code, with the learned potential PET-MAD choosing the steps (125 atoms): 1,132 s on 16 vCPUs (Intel Xeon).", "rev-vdW-DF2 single point of a molecule in our DFT code, with a search for lower electronic states (13 atoms): 15 s on 8 vCPUs (AMD EPYC).", "RPBE single point of a molecule in our DFT code, with a search for lower electronic states (13 atoms): 14 s on 8 vCPUs (AMD EPYC).", "HSE06-D3(BJ) single point of a molecule in our DFT code, with a search for lower electronic states (13 atoms): 25 s on 8 vCPUs (AMD EPYC).", "ωB97M-V single point of a molecule in our DFT code, with a search for lower electronic states (13 atoms): 55 s on 8 vCPUs (AMD EPYC).", "rev-vdW-DF2 single point in our DFT code, with a search for lower electronic states (112 atoms): 109 s on 16 vCPUs (Intel Xeon).", "RPBE single point in our DFT code, with a search for lower electronic states (112 atoms): 143 s on 16 vCPUs (Intel Xeon).", "HSE06-D3(BJ) single point in our DFT code, with a search for lower electronic states (112 atoms): 24 s on one H100.", "ωB97M-V single point in our DFT code, with a search for lower electronic states (112 atoms): 61 s on one H100.", "rev-vdW-DF2 single points on 2 structures in our DFT code, with a search for lower electronic states (125 atoms): 293 s on 16 vCPUs (Intel Xeon).", "RPBE single points on 2 structures in our DFT code, with a search for lower electronic states (125 atoms): 282 s on 16 vCPUs (Intel Xeon).", "HSE06-D3(BJ) single points on 2 structures in our DFT code, with a search for lower electronic states (125 atoms): 49 s on one H100.", "ωB97M-V single points on 2 structures in our DFT code, with a search for lower electronic states (125 atoms): 131 s on one H100.", "r²SCAN+rVV10 force constants by finite differences in our DFT code, 3 runs (112 to 125 atoms): 514 to 4,080 s each on 16 vCPUs (AMD EPYC, Intel Xeon 6975P-C).", "r²SCAN+rVV10 force constants by finite differences in our DFT code (13 atoms): 217 s on 8 vCPUs (AMD EPYC)."]}